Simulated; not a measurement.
{"formula": "RhInSn", "space_group": "I4/mmm", "property": "orbital make-up of the electronic states", "method": {"name": "r²SCAN, with Löwdin's projections of the states", "program": "our DFT code", "known_error": "In our tests on 61 crystals, our DFT code and VASP agreed within 0.05 eV on a centre and 1 point on a share nine times in ten, but another choice of orbitals often changes a share by 10 to 60% of itself, and typically moves a centre by 0.1 eV, or by 0.3 for an early metal's d and 0.7 for a metal's p."}, "notes": ["Our DFT code projects the states on free atoms' orbitals, made orthogonal by Löwdin's method, and our own script averages over energy, so counts and shares are approximate.", "A shell's centre is the mean energy of the middle 80% of its filled states, over all its element's atoms, and its marks are the means around their 10% and 90% points. Its count includes its share of the bonds, so a formally empty shell has one too.", "Energies are from the Fermi level, and states are counted down to −12 eV, or −17 for In 5s, In 5p, Sn 5s and Sn 5p. A shell may have gaps between its marks, so its centre is a mean and needn't be a level. Weight in a distant band can pull a mark far out, and the centre too.", "Densities of states are of both spins, and are converged to about 5%, except beside narrow peaks and in dips. Those at the Fermi level are averaged over about 0.1 eV, so beside a steep edge they take in its tail.", "The rest of the states lies in shells that aren't named, such as most elements' outer s, or in no orbital, as between the atoms. Most metals' empty p shells aren't projected on, so their neighbours' counts and shares take in part of that weight.", "These states are calculated without spin–orbit coupling, which would split In 5p and Sn 5p."], "structure": {"cell": {"a": 4.459, "c": 12.743}, "sites": [["Rh", "4e", 0, 0, 0.1238], ["In", "4c", 0, 0.5, 0], ["Sn", "4d", 0, 0.5, 0.25]], "relaxed_in": "r²SCAN", "starting_structure": "a calculated one, made by putting other elements into a structure from the Materials Project or the Crystallography Open Database and relaxing it with the learned potential PET-OMat"}, "values": {"filled_shells": {"Rh 4d": {"electrons_per_atom": 8.5, "centre_eV": -2.57, "lower_mark_eV": -4.5, "upper_mark_eV": -1.1}, "In 5s": {"electrons_per_atom": 1.1, "centre_eV": -6.16, "lower_mark_eV": -8.6, "upper_mark_eV": -2.4}, "In 5p": {"electrons_per_atom": 2.0, "centre_eV": -3.57, "lower_mark_eV": -7.9, "upper_mark_eV": -0.6}, "Sn 5s": {"electrons_per_atom": 1.3, "centre_eV": -7.75, "lower_mark_eV": -10.0, "upper_mark_eV": -3.5}, "Sn 5p": {"electrons_per_atom": 2.4, "centre_eV": -3.52, "lower_mark_eV": -7.6, "upper_mark_eV": -0.8}}, "states_at_the_fermi_level_per_eV_per_atom": 0.53, "mean_states_per_eV_per_atom_in_ranges_from_the_fermi_level": {"−1.5 to 0 eV": 0.54, "−0.3 to 0 eV": 0.55, "0 to 0.3 eV": 0.45, "0 to 1.5 eV": 0.34}, "shares_at_the_fermi_level_percent": {"Rh 4d": 40, "In 5p": 23, "Sn 5p": 17, "Sn 5s": 11, "In 5s": 5, "the rest": 3}, "states_at_the_fermi_level_per_eV_per_atom_of_its_element": {"Rh 4d": 0.63, "In 5s": 0.084, "In 5p": 0.37, "Sn 5s": 0.17, "Sn 5p": 0.27}}, "ground_state": {"method": "r²SCAN", "program": "our DFT code", "energy_above_hull_meV_per_atom": 48, "magnetic_order": "none"}, "notes_on_the_results": {"notes": ["Within 1.5 eV of the Fermi level the density of states, per eV and atom and averaged over about 0.1 eV, is highest (0.77) at the lower end of that range. Within 1.5 eV of the Fermi level it is lowest (0.24) at +0.70 eV."]}, "run_times": {"this_property": ["Our DFT code, r²SCAN single point with density of states (6 atoms, 9×9×9 k-mesh, 16×16×16 k-mesh for the density of states): 16 s on 16 vCPUs (AMD EPYC)."]}}